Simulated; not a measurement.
{"material": "amorphous Al₀.₉Ba₀.₁O₁.₄₅ on GaSb", "family": "amorphous insulators on silicon, germanium and other cubic channels", "design": {"channel": "GaSb", "host": "Al", "guest": "Ba", "share": 0.1, "nitrogen": 0}, "what": "one periodic stack of amorphous Al₀.₉Ba₀.₁O₁.₄₅ and GaSb(001), with two interfaces", "formula": "Al66Ba7Ga48O118Sb40", "method": "A stack is periodic, with two abrupt interfaces on GaSb(001), and has no native oxide, interlayer, hydrogen or fixed charge. Both of the channel's faces end in Ga. The insulator has just enough extra anions to take the electrons of the faces' cut bonds. The insulator was melted and quenched between the faces by the learned potential PET-MAD, with every mass set to 25 u, under restraints that keep the channel whole, its back bonds free of anions, the anions apart and the film unpolarised. Then r²SCAN relaxed it for up to about eight steps at one k-point, with the channel's inner planes held, and lined up the two sides by the potentials at their atoms. The insulator's edges are medians over 6 cells of the glass alone, which PET-MAD quenched and r²SCAN relaxed. They are from PBE0 with 1/ε∞ of exact exchange, in one snapshot of PET-MAD's zero-point and 300 K vibrations. The channel's edges are HSE06's at r²SCAN's lattice, with the valence edge raised as spin–orbit coupling raises r²SCAN's. The code is our DFT code, but for the channel's lattice and spin–orbit shift and the glass's ε∞, which are VASP's.", "check_against_measurements": {"summary": "This method failed its check, against internal photoemission from one group on 12 channels and photoemission from seven groups on silicon. Between channels, a change in the insulator's conduction edge over the channel's valence edge was 0.68 eV off (root mean square), where 0.5 was allowed and predicting no change gives 0.70. A change of insulator was 0.69 eV off for electrons, against 0.64, and 0.87 for holes, against 0.92. Without silica, both were about twice as far off as predicting no change. Against internal photoemission, the conduction edges of insulators other than silica lay 0.5 eV too low on silicon, on average, and 0.5 eV too high on germanium. Barriers for holes were 0.7 eV too high on average, and Al₂O₃'s and HfO₂'s on silicon 0.9 to 2.3 eV too high. Nine of the alloy channels weren't compared, SiGe among them. The channel's gap, which the barrier for electrons subtracts, is unchecked, as are the density, the permittivity and the bonds.", "properties": {}}, "caveats": ["The potential feels no long-range field, and it sets where the ions near the interface end up, and so the interface's dipole. Melting eight pairs again in r²SCAN moved their mean barriers by up to 0.7 eV, and the standard errors leave that out.", "A stack has a gap if r²SCAN gives it over 0.3 eV at its one k-point. The others are averaged in, and the mean is unsound if they are the majority.", "By our own rule, a cell is partly crystallised if its cations' strongest Bragg peak is over half a perfect crystal's. Glassy ones have 0.15 to 0.4 of it, and some lie between.", "The hybrid's gaps of these glasses can miss those of real films by about 2 eV either way. Silica's is 9.9 eV against a measured 8.9 (Afanas'ev and Stesmans, 2000)."], "against_photoemission": "This very pair wasn't compared. In the check's Al₂O₃ on GaSb, the insulator's conduction edge over the channel's valence edge is within 0.1 eV of one group's measured value, and the barrier for holes is 1.14 eV above what follows from that group's gap of the insulator. This design may miss by another amount.", "this_stack": {"electron_barrier_ev": 1.931, "hole_barrier_ev": 4.734, "r2scan_gap_at_one_k_point_ev": 1.107}, "mean_of_all_stacks": {"electron_barrier_ev": 2.373, "hole_barrier_ev": 4.291, "percent_with_a_gap": 90.0}, "partly_crystallised": false, "strongest_bragg_peak_of_the_cations": 0.109, "mean_atom_of_the_channel_faces": {"bonds_to_insulator_anions": 2.062, "bonds_to_insulator_cations": 0.438, "bonds_along_the_face": 0.0, "share_with_under_four_bonds": 0.062}, "largest_force_left_ev_angstrom": 0.077, "quench_ps": 13.8, "structure_from_learned_potential": {"lattice_angstrom": [[12.272, 0.0, 0.0], [0.0, 12.272, 0.0], [0.0, 0.0, 34.057]], "sites_fractional": [["Ga", 0.979, 0.0077, 0.4583], ["Ga", 0.2717, 0.2688, 0.4426], ["Ga", 0.0195, 0.5061, 0.4434], ["Ga", 0.2181, 0.7249, 0.4462], ["Ga", 0.5256, 0.9629, 0.4641], ["Ga", 0.7617, 0.2718, 0.4444], ["Ga", 0.465, 0.5018, 0.4539], ["Ga", 0.8021, 0.7651, 0.4657], ["Sb", 0.1256, 0.3689, 0.3997], ["Sb", 0.3926, 0.1126, 0.412], ["Sb", 0.1144, 0.8858, 0.4102], ["Sb", 0.3708, 0.6314, 0.4028], ["Sb", 0.6145, 0.3884, 0.4083], ["Sb", 0.8717, 0.1256, 0.4049], ["Sb", 0.6378, 0.8594, 0.4096], ["Sb", 0.8796, 0.6338, 0.4069], ["Ga", 0.9964, 0.2461, 0.3585], ["Ga", 0.2542, 0.0031, 0.3644], ["Ga", 0.0029, 0.7562, 0.3611], ["Ga", 0.2508, 0.5014, 0.3589], ["Ga", 0.4986, 0.2472, 0.3629], ["Ga", 0.7425, 0.9953, 0.3619], ["Ga", 0.5048, 0.7549, 0.3612], ["Ga", 0.7494, 0.5044, 0.3623], ["Sb", 0.125, 0.125, 0.3153], ["Sb", 0.375, 0.375, 0.3153], ["Sb", 0.125, 0.625, 0.3153], ["Sb", 0.375, 0.875, 0.3153], ["Sb", 0.625, 0.125, 0.3153], ["Sb", 0.875, 0.375, 0.3153], ["Sb", 0.625, 0.625, 0.3153], ["Sb", 0.875, 0.875, 0.3153], ["Ga", 0.0, 0.0, 0.2703], ["Ga", 0.25, 0.25, 0.2703], ["Ga", 0.0, 0.5, 0.2703], ["Ga", 0.25, 0.75, 0.2703], ["Ga", 0.5, 0.0, 0.2703], ["Ga", 0.75, 0.25, 0.2703], ["Ga", 0.5, 0.5, 0.2703], ["Ga", 0.75, 0.75, 0.2703], ["Sb", 0.125, 0.375, 0.2252], ["Sb", 0.375, 0.125, 0.2252], ["Sb", 0.125, 0.875, 0.2252], ["Sb", 0.375, 0.625, 0.2252], ["Sb", 0.625, 0.375, 0.2252], ["Sb", 0.875, 0.125, 0.2252], ["Sb", 0.625, 0.875, 0.2252], ["Sb", 0.875, 0.625, 0.2252], ["Ga", 0.0, 0.25, 0.1802], ["Ga", 0.25, 0.0, 0.1802], ["Ga", 0.0, 0.75, 0.1802], ["Ga", 0.25, 0.5, 0.1802], ["Ga", 0.5, 0.25, 0.1802], ["Ga", 0.75, 0.0, 0.1802], ["Ga", 0.5, 0.75, 0.1802], ["Ga", 0.75, 0.5, 0.1802], ["Sb", 0.125, 0.125, 0.1351], ["Sb", 0.375, 0.375, 0.1351], ["Sb", 0.125, 0.625, 0.1351], ["Sb", 0.375, 0.875, 0.1351], ["Sb", 0.625, 0.125, 0.1351], ["Sb", 0.875, 0.375, 0.1351], ["Sb", 0.625, 0.625, 0.1351], ["Sb", 0.875, 0.875, 0.1351], ["Ga", 0.9989, 0.9956, 0.0882], ["Ga", 0.2498, 0.2541, 0.0896], ["Ga", 0.0008, 0.4959, 0.0895], ["Ga", 0.2591, 0.7435, 0.0893], ["Ga", 0.4975, 0.0037, 0.0927], ["Ga", 0.7616, 0.2418, 0.0881], ["Ga", 0.4902, 0.509, 0.0913], ["Ga", 0.7508, 0.7564, 0.0907], ["Sb", 0.1228, 0.3693, 0.0405], ["Sb", 0.386, 0.1366, 0.0473], ["Sb", 0.1327, 0.8688, 0.0448], ["Sb", 0.359, 0.6068, 0.0416], ["Sb", 0.6331, 0.3907, 0.0528], ["Sb", 0.8724, 0.1047, 0.0382], ["Sb", 0.6254, 0.8903, 0.0488], ["Sb", 0.8818, 0.6324, 0.0479], ["Ga", 0.0466, 0.1921, 0.0019], ["Ga", 0.2566, 0.0109, 0.0068], ["Ga", 0.0315, 0.7131, 0.0009], ["Ga", 0.1819, 0.4885, 0.9784], ["Ga", 0.5295, 0.2599, 0.0076], ["Ga", 0.6997, 0.0168, 0.9874], ["Ga", 0.5151, 0.7302, 0.016], ["Ga", 0.7291, 0.5368, 0.0075], ["O", 0.1297, 0.6264, 0.9755], ["Ba", 0.4144, 0.5478, 0.7972], ["O", 0.7435, 0.8503, 0.969], ["Al", 0.7307, 0.9848, 0.7253], ["O", 0.7752, 0.3144, 0.8355], ["O", 0.1462, 0.4222, 0.6008], ["O", 0.247, 0.4899, 0.5253], ["Al", 0.7482, 0.9507, 0.5095], ["O", 0.5721, 0.3825, 0.6008], ["Al", 0.0307, 0.3092, 0.6697], ["O", 0.2118, 0.6676, 0.5945], ["Al", 0.6024, 0.5764, 0.8855], ["O", 0.9058, 0.9339, 0.6324], ["O", 0.3337, 0.1755, 0.7503], ["O", 0.5893, 0.5248, 0.8375], ["Al", 0.9361, 0.7751, 0.8209], ["O", 0.8699, 0.7017, 0.6662], ["O", 0.0126, 0.1209, 0.7675], ["O", 0.0428, 0.09, 0.4943], ["O", 0.6248, 0.6792, 0.5638], ["O", 0.2643, 0.5642, 0.8797], ["Al", 0.7129, 0.4103, 0.6056], ["O", 0.008, 0.5774, 0.6329], ["O", 0.6894, 0.0041, 0.8557], ["O", 0.0105, 0.0786, 0.6885], ["Ba", 0.1308, 0.7875, 0.9086], ["O", 0.7846, 0.3119, 0.5719], ["O", 0.8902, 0.0073, 0.94], ["O", 0.2518, 0.5158, 0.6526], ["Al", 0.5317, 0.9986, 0.7776], ["Al", 0.7513, 0.7122, 0.545], ["O", 0.1824, 0.1414, 0.8174], ["Al", 0.1683, 0.8348, 0.8023], ["O", 0.8182, 0.8634, 0.896], ["Al", 0.2474, 0.3709, 0.638], ["Al", 0.781, 0.4065, 0.9247], ["O", 0.493, 0.4658, 0.6766], ["Al", 0.4655, 0.3409, 0.6487], ["O", 0.7891, 0.4789, 0.7943], ["Al", 0.0174, 0.0422, 0.6372], ["Al", 0.4267, 0.0841, 0.6425], ["O", 0.9728, 0.7832, 0.9581], ["O", 0.0574, 0.6351, 0.5352], ["O", 0.3829, 0.3588, 0.8946], ["Al", 0.3536, 0.6647, 0.5959], ["O", 0.1635, 0.5003, 0.7678], ["Al", 0.841, 0.2398, 0.6142], ["O", 0.1621, 0.2611, 0.6592], ["Al", 0.8451, 0.3472, 0.7887], ["O", 0.9448, 0.4559, 0.4879], ["Al", 0.221, 0.0703, 0.9304], ["O", 0.8702, 0.1181, 0.8802], ["O", 0.9115, 0.2695, 0.698], ["O", 0.327, 0.6002, 0.722], ["Al", 0.6299, 0.1136, 0.6575], ["O", 0.072, 0.7859, 0.8356], ["Al", 0.7677, 0.7459, 0.8719], ["O", 0.4863, 0.5524, 0.9148], ["O", 0.6669, 0.6967, 0.9057], ["Al", 0.2486, 0.4297, 0.8989], ["O", 0.6157, 0.1515, 0.9853], ["Al", 0.8266, 0.0237, 0.6015], ["Al", 0.6114, 0.1891, 0.9337], ["Al", 0.9483, 0.9974, 0.7842], ["Al", 0.443, 0.227, 0.779], ["O", 0.2509, 0.7338, 0.501], ["O", 0.5226, 0.3163, 0.9548], ["O", 0.4135, 0.6741, 0.6432], ["O", 0.1334, 0.9871, 0.6185], ["O", 0.5645, 0.556, 0.7475], ["O", 0.9234, 0.4664, 0.5604], ["Al", 0.1098, 0.1893, 0.5217], ["O", 0.0593, 0.2058, 0.8871], ["O", 0.2801, 0.1592, 0.8941], ["Al", 0.3342, 0.8397, 0.5252], ["O", 0.3298, 0.0996, 0.6808], ["Ba", 0.0623, 0.8259, 0.5683], ["Al", 0.9797, 0.5564, 0.6848], ["O", 0.3438, 0.3281, 0.6801], ["O", 0.5192, 0.2058, 0.6507], ["O", 0.1718, 0.7395, 0.763], ["O", 0.8663, 0.9159, 0.4786], ["O", 0.1556, 0.2659, 0.7365], ["Al", 0.8216, 0.2502, 0.8779], ["Al", 0.7128, 0.4533, 0.8365], ["O", 0.8543, 0.501, 0.7002], ["Ba", 0.0547, 0.5212, 0.834], ["Al", 0.0358, 0.7606, 0.7405], ["O", 0.4215, 0.9009, 0.4924], ["Al", 0.552, 0.0167, 0.8731], ["O", 0.4313, 0.5564, 0.5741], ["O", 0.9856, 0.2134, 0.9528], ["O", 0.666, 0.9435, 0.77], ["O", 0.1958, 0.0317, 0.7365], ["O", 0.1037, 0.0069, 0.9133], ["Al", 0.1624, 0.151, 0.7688], ["Al", 0.5593, 0.4368, 0.7225], ["O", 0.2152, 0.267, 0.4947], ["Al", 0.3378, 0.0426, 0.7277], ["O", 0.508, 0.5783, 0.4959], ["O", 0.5187, 0.1502, 0.8929], ["O", 0.1746, 0.1486, 0.563], ["O", 0.362, 0.3886, 0.4605], ["O", 0.7809, 0.2883, 0.496], ["Al", 0.8032, 0.3727, 0.6901], ["Al", 0.31, 0.3731, 0.5096], ["O", 0.7945, 0.4645, 0.9685], ["O", 0.4611, 0.9179, 0.8937], ["O", 0.6791, 0.1144, 0.7074], ["O", 0.7607, 0.5367, 0.6169], ["O", 0.057, 0.431, 0.6971], ["Al", 0.8662, 0.6286, 0.6201], ["O", 0.7204, 0.2727, 0.9153], ["O", 0.3312, 0.7514, 0.9246], ["O", 0.1843, 0.3604, 0.8591], ["Al", 0.6464, 0.754, 0.9537], ["O", 0.3676, 0.3584, 0.6103], ["O", 0.132, 0.6002, 0.4612], ["O", 0.0685, 0.6421, 0.7116], ["O", 0.8738, 0.9163, 0.8164], ["Al", 0.1801, 0.6055, 0.5118], ["O", 0.0072, 0.286, 0.5402], ["O", 0.4422, 0.71, 0.8554], ["O", 0.903, 0.3608, 0.8993], ["O", 0.4991, 0.9594, 0.826], ["Al", 0.1483, 0.5599, 0.6179], ["O", 0.6326, 0.6477, 0.9891], ["O", 0.6799, 0.3544, 0.7157], ["Ba", 0.5875, 0.7887, 0.6308], ["O", 0.5155, 0.8114, 0.9648], ["Al", 0.4055, 0.8654, 0.9376], ["Ba", 0.6038, 0.1986, 0.5421], ["O", 0.5619, 0.1397, 0.7744], ["O", 0.9314, 0.7262, 0.7727], ["O", 0.1242, 0.4135, 0.9314], ["Al", 0.9408, 0.5654, 0.5231], ["Al", 0.9076, 0.1604, 0.7321], ["O", 0.3133, 0.4644, 0.9524], ["O", 0.5443, 0.0002, 0.6508], ["O", 0.5176, 0.3266, 0.7536], ["Al", 0.375, 0.6437, 0.8953], ["O", 0.734, 0.1199, 0.6222], ["Al", 0.4412, 0.423, 0.9355], ["O", 0.7815, 0.986, 0.557], ["O", 0.7024, 0.7794, 0.8281], ["O", 0.711, 0.8118, 0.509], ["Al", 0.0889, 0.3923, 0.747], ["Al", 0.376, 0.5662, 0.6755], ["O", 0.3674, 0.0632, 0.5989], ["Al", 0.4025, 0.227, 0.8761], ["Al", 0.0236, 0.3755, 0.5814], ["Al", 0.8814, 0.8422, 0.6725], ["O", 0.1757, 0.1196, 0.9791], ["O", 0.7538, 0.8816, 0.6923], ["O", 0.4077, 0.2427, 0.8265], ["Al", 0.2353, 0.0353, 0.5828], ["O", 0.4115, 0.7522, 0.5583], ["O", 0.8487, 0.7254, 0.5828], ["Ba", 0.7417, 0.6478, 0.7478], ["O", 0.0598, 0.9118, 0.7709], ["O", 0.7959, 0.2321, 0.7615], ["O", 0.3129, 0.9709, 0.9541], ["Al", 0.4508, 0.4168, 0.5747], ["O", 0.9309, 0.124, 0.6072], ["O", 0.858, 0.0236, 0.744], ["Al", 0.0696, 0.981, 0.7201], ["O", 0.0044, 0.859, 0.7025], ["O", 0.756, 0.3241, 0.6452], ["O", 0.9838, 0.3658, 0.781], ["O", 0.6726, 0.0455, 0.9291], ["Al", 0.6507, 0.2287, 0.7436], ["O", 0.4327, 0.3382, 0.5335], ["O", 0.9622, 0.3242, 0.6247], ["Al", 0.1944, 0.6119, 0.7373], ["Al", 0.8814, 0.3515, 0.5255], ["Al", 0.9892, 0.0967, 0.9159], ["Al", 0.1775, 0.2172, 0.8587], ["Al", 0.5042, 0.6436, 0.5403], ["Al", 0.7847, 0.009, 0.8978], ["Al", 0.8694, 0.8674, 0.9459], ["O", 0.4362, 0.9589, 0.7443], ["Al", 0.4139, 0.8507, 0.8475], ["O", 0.7213, 0.4878, 0.8885], ["Al", 0.0286, 0.3149, 0.9191], ["O", 0.2433, 0.918, 0.5518], ["O", 0.8856, 0.6815, 0.8556], ["O", 0.2847, 0.8634, 0.8279], ["O", 0.8316, 0.648, 0.5079], ["Al", 0.2622, 0.2279, 0.699], ["O", 0.6374, 0.0317, 0.4934], ["Al", 0.7254, 0.9133, 0.8169]]}, "structure_after_r2scan": {"lattice_angstrom": [[12.272, 0.0, 0.0], [0.0, 12.272, 0.0], [0.0, 0.0, 34.057]], "sites_fractional": [["Ga", 0.9826, 0.9981, 0.4555], ["Ga", 0.275, 0.2608, 0.44], ["Ga", 0.0241, 0.4953, 0.4418], ["Ga", 0.2213, 0.7151, 0.444], ["Ga", 0.531, 0.9497, 0.4612], ["Ga", 0.7643, 0.2631, 0.4421], ["Ga", 0.4698, 0.4928, 0.4517], ["Ga", 0.8111, 0.753, 0.4643], ["Sb", 0.1287, 0.3608, 0.3979], ["Sb", 0.3971, 0.1063, 0.4113], ["Sb", 0.1189, 0.8785, 0.4097], ["Sb", 0.3743, 0.6252, 0.4017], ["Sb", 0.6178, 0.3826, 0.4075], ["Sb", 0.8728, 0.1173, 0.4032], ["Sb", 0.6431, 0.8478, 0.4075], ["Sb", 0.8861, 0.6271, 0.4061], ["Ga", 0.9936, 0.2425, 0.3576], ["Ga", 0.2549, 0.0017, 0.3639], ["Ga", 0.0038, 0.7556, 0.3603], ["Ga", 0.2502, 0.4997, 0.3582], ["Ga", 0.4985, 0.245, 0.3622], ["Ga", 0.7395, 0.9913, 0.3608], ["Ga", 0.5032, 0.7527, 0.36], ["Ga", 0.7495, 0.5032, 0.3619], ["Sb", 0.125, 0.125, 0.3153], ["Sb", 0.375, 0.375, 0.3153], ["Sb", 0.125, 0.625, 0.3153], ["Sb", 0.375, 0.875, 0.3153], ["Sb", 0.625, 0.125, 0.3153], ["Sb", 0.875, 0.375, 0.3153], ["Sb", 0.625, 0.625, 0.3153], ["Sb", 0.875, 0.875, 0.3153], ["Ga", 0.0, 0.0, 0.2703], ["Ga", 0.25, 0.25, 0.2703], ["Ga", 0.0, 0.5, 0.2703], ["Ga", 0.25, 0.75, 0.2703], ["Ga", 0.5, 0.0, 0.2703], ["Ga", 0.75, 0.25, 0.2703], ["Ga", 0.5, 0.5, 0.2703], ["Ga", 0.75, 0.75, 0.2703], ["Sb", 0.125, 0.375, 0.2252], ["Sb", 0.375, 0.125, 0.2252], ["Sb", 0.125, 0.875, 0.2252], ["Sb", 0.375, 0.625, 0.2252], ["Sb", 0.625, 0.375, 0.2252], ["Sb", 0.875, 0.125, 0.2252], ["Sb", 0.625, 0.875, 0.2252], ["Sb", 0.875, 0.625, 0.2252], ["Ga", 0.0, 0.25, 0.1802], ["Ga", 0.25, 0.0, 0.1802], ["Ga", 0.0, 0.75, 0.1802], ["Ga", 0.25, 0.5, 0.1802], ["Ga", 0.5, 0.25, 0.1802], ["Ga", 0.75, 0.0, 0.1802], ["Ga", 0.5, 0.75, 0.1802], ["Ga", 0.75, 0.5, 0.1802], ["Sb", 0.125, 0.125, 0.1351], ["Sb", 0.375, 0.375, 0.1351], ["Sb", 0.125, 0.625, 0.1351], ["Sb", 0.375, 0.875, 0.1351], ["Sb", 0.625, 0.125, 0.1351], ["Sb", 0.875, 0.375, 0.1351], ["Sb", 0.625, 0.625, 0.1351], ["Sb", 0.875, 0.875, 0.1351], ["Ga", 0.9993, 0.9946, 0.0883], ["Ga", 0.2483, 0.2563, 0.0884], ["Ga", 0.9996, 0.4957, 0.0888], ["Ga", 0.2575, 0.7445, 0.0891], ["Ga", 0.4919, 0.0083, 0.0936], ["Ga", 0.7585, 0.2458, 0.0882], ["Ga", 0.4908, 0.5065, 0.0907], ["Ga", 0.7512, 0.755, 0.0916], ["Sb", 0.119, 0.3706, 0.0381], ["Sb", 0.3824, 0.135, 0.0449], ["Sb", 0.13, 0.8674, 0.0433], ["Sb", 0.3542, 0.6032, 0.0412], ["Sb", 0.6299, 0.3879, 0.0493], ["Sb", 0.87, 0.1067, 0.0388], ["Sb", 0.6144, 0.8823, 0.0521], ["Sb", 0.8769, 0.631, 0.047], ["Ga", 0.0389, 0.1957, 0.9995], ["Ga", 0.2487, 0.0126, 0.0045], ["Ga", 0.0217, 0.7173, 0.9995], ["Ga", 0.171, 0.4917, 0.9751], ["Ga", 0.5302, 0.2497, 0.0045], ["Ga", 0.6957, 0.0118, 0.9971], ["Ga", 0.5066, 0.729, 0.0149], ["Ga", 0.7223, 0.5408, 0.0053], ["O", 0.1136, 0.6283, 0.9712], ["Ba", 0.406, 0.5257, 0.7938], ["O", 0.7263, 0.8684, 0.9672], ["Al", 0.7305, 0.975, 0.7228], ["O", 0.7592, 0.3196, 0.8336], ["O", 0.1461, 0.4071, 0.5985], ["O", 0.2551, 0.4801, 0.523], ["Al", 0.7517, 0.9379, 0.507], ["O", 0.5738, 0.3671, 0.5992], ["Al", 0.0309, 0.2862, 0.6696], ["O", 0.2131, 0.6511, 0.5918], ["Al", 0.577, 0.5978, 0.8785], ["O", 0.9106, 0.9164, 0.6289], ["O", 0.3289, 0.1641, 0.7484], ["O", 0.5773, 0.5269, 0.8326], ["Al", 0.934, 0.7659, 0.8195], ["O", 0.8671, 0.6881, 0.6638], ["O", 0.0107, 0.1112, 0.767], ["O", 0.0488, 0.0839, 0.4898], ["O", 0.6283, 0.671, 0.5619], ["O", 0.2552, 0.5639, 0.8765], ["Al", 0.7154, 0.3925, 0.6039], ["O", 0.0077, 0.5624, 0.6309], ["O", 0.6886, 0.998, 0.848], ["O", 0.0269, 0.0626, 0.6817], ["Ba", 0.1147, 0.7862, 0.9078], ["O", 0.787, 0.2943, 0.5704], ["O", 0.8727, 0.0178, 0.9371], ["O", 0.2512, 0.5009, 0.6502], ["Al", 0.5299, 0.9857, 0.7763], ["Al", 0.7554, 0.6995, 0.5427], ["O", 0.1785, 0.1393, 0.8158], ["Al", 0.1718, 0.8177, 0.8004], ["O", 0.8124, 0.8654, 0.8945], ["Al", 0.2478, 0.3565, 0.6356], ["Al", 0.7628, 0.4157, 0.9206], ["O", 0.4913, 0.4532, 0.6736], ["Al", 0.4661, 0.3279, 0.6459], ["O", 0.7871, 0.4825, 0.7936], ["Al", 0.0232, 0.0255, 0.632], ["Al", 0.4272, 0.0713, 0.6408], ["O", 0.9576, 0.7931, 0.9588], ["O", 0.0608, 0.619, 0.5324], ["O", 0.3711, 0.3572, 0.8923], ["Al", 0.3547, 0.6485, 0.5934], ["O", 0.1577, 0.4856, 0.7657], ["Al", 0.8426, 0.2209, 0.6125], ["O", 0.1639, 0.2477, 0.6567], ["Al", 0.8339, 0.3476, 0.7883], ["O", 0.9482, 0.4422, 0.4857], ["Al", 0.2081, 0.0721, 0.9282], ["O", 0.858, 0.1233, 0.8765], ["O", 0.909, 0.2511, 0.6982], ["O", 0.3232, 0.5845, 0.7198], ["Al", 0.6306, 0.1024, 0.656], ["O", 0.0714, 0.7776, 0.8332], ["Al", 0.7669, 0.7423, 0.8724], ["O", 0.477, 0.5483, 0.9132], ["O", 0.6567, 0.7055, 0.9046], ["Al", 0.2384, 0.4294, 0.8961], ["O", 0.6143, 0.1383, 0.9801], ["Al", 0.8282, 0.0061, 0.5995], ["Al", 0.5987, 0.1838, 0.9285], ["Al", 0.9499, 0.9839, 0.7806], ["Al", 0.4379, 0.2178, 0.7768], ["O", 0.2551, 0.7206, 0.4987], ["O", 0.5095, 0.307, 0.9527], ["O", 0.411, 0.661, 0.6411], ["O", 0.137, 0.9686, 0.6125], ["O", 0.5615, 0.5437, 0.7443], ["O", 0.9259, 0.4493, 0.5583], ["Al", 0.116, 0.1787, 0.5189], ["O", 0.0437, 0.2119, 0.8838], ["O", 0.2653, 0.161, 0.8914], ["Al", 0.3394, 0.825, 0.5224], ["O", 0.3296, 0.0862, 0.679], ["Ba", 0.0667, 0.809, 0.5655], ["Al", 0.9786, 0.5395, 0.6828], ["O", 0.3448, 0.3135, 0.6775], ["O", 0.5191, 0.1928, 0.6483], ["O", 0.1703, 0.7237, 0.7609], ["O", 0.872, 0.9049, 0.4768], ["O", 0.1512, 0.2529, 0.7337], ["Al", 0.8055, 0.2539, 0.8759], ["Al", 0.7028, 0.4611, 0.8348], ["O", 0.8527, 0.4856, 0.6981], ["Ba", 0.0455, 0.519, 0.8318], ["Al", 0.034, 0.7478, 0.7391], ["O", 0.4289, 0.8847, 0.4899], ["Al", 0.555, 0.0148, 0.8731], ["O", 0.4376, 0.5431, 0.5723], ["O", 0.9761, 0.2176, 0.9507], ["O", 0.6635, 0.93, 0.7665], ["O", 0.1942, 0.0199, 0.7351], ["O", 0.0888, 0.0119, 0.9112], ["Al", 0.1616, 0.1399, 0.7669], ["Al", 0.5577, 0.4247, 0.7194], ["O", 0.22, 0.2582, 0.4922], ["Al", 0.3358, 0.0303, 0.7261], ["O", 0.514, 0.5682, 0.494], ["O", 0.5022, 0.151, 0.8876], ["O", 0.1827, 0.1349, 0.5594], ["O", 0.3647, 0.3809, 0.4575], ["O", 0.7843, 0.2762, 0.4938], ["Al", 0.8024, 0.357, 0.6884], ["Al", 0.3157, 0.3631, 0.5068], ["O", 0.7812, 0.4701, 0.9649], ["O", 0.4575, 0.9144, 0.8924], ["O", 0.6753, 0.1048, 0.7064], ["O", 0.7634, 0.5192, 0.6146], ["O", 0.0536, 0.4134, 0.6949], ["Al", 0.8656, 0.6147, 0.6182], ["O", 0.7032, 0.2786, 0.9121], ["O", 0.319, 0.7532, 0.9211], ["O", 0.1757, 0.3605, 0.8557], ["Al", 0.6343, 0.7628, 0.9524], ["O", 0.3681, 0.3456, 0.6074], ["O", 0.1373, 0.5891, 0.4586], ["O", 0.0642, 0.6278, 0.7099], ["O", 0.8738, 0.9045, 0.8126], ["Al", 0.1845, 0.5928, 0.5093], ["O", 0.0112, 0.2708, 0.5384], ["O", 0.4568, 0.6985, 0.8599], ["O", 0.887, 0.3649, 0.8969], ["O", 0.4989, 0.9465, 0.8245], ["Al", 0.1479, 0.5446, 0.6155], ["O", 0.6287, 0.6568, 0.9883], ["O", 0.6778, 0.3419, 0.7134], ["Ba", 0.5782, 0.7858, 0.6269], ["O", 0.5011, 0.8124, 0.9646], ["Al", 0.3944, 0.8664, 0.9356], ["Ba", 0.6089, 0.1864, 0.5376], ["O", 0.555, 0.1285, 0.7731], ["O", 0.9312, 0.7105, 0.7719], ["O", 0.1116, 0.4176, 0.9276], ["Al", 0.9435, 0.5497, 0.5215], ["Al", 0.8974, 0.1613, 0.7383], ["O", 0.3024, 0.4657, 0.949], ["O", 0.5449, 0.9886, 0.6496], ["O", 0.5131, 0.3132, 0.7495], ["Al", 0.3642, 0.6384, 0.896], ["O", 0.7379, 0.1018, 0.622], ["Al", 0.4316, 0.4184, 0.9333], ["O", 0.7779, 0.9713, 0.5552], ["O", 0.7063, 0.767, 0.8265], ["O", 0.717, 0.7984, 0.5059], ["Al", 0.0826, 0.3781, 0.7452], ["Al", 0.3743, 0.5532, 0.6734], ["O", 0.3704, 0.0447, 0.5971], ["Al", 0.3884, 0.2269, 0.872], ["Al", 0.0235, 0.3575, 0.5805], ["Al", 0.8825, 0.8283, 0.6695], ["O", 0.1667, 0.1211, 0.9772], ["O", 0.7571, 0.8732, 0.6894], ["O", 0.398, 0.2522, 0.8225], ["Al", 0.24, 0.0195, 0.5789], ["O", 0.414, 0.7385, 0.5567], ["O", 0.8534, 0.7099, 0.5803], ["Ba", 0.7399, 0.6381, 0.7439], ["O", 0.0601, 0.8977, 0.7672], ["O", 0.7849, 0.2276, 0.7631], ["O", 0.3005, 0.9717, 0.9511], ["Al", 0.4541, 0.403, 0.5723], ["O", 0.9327, 0.1061, 0.6027], ["O", 0.8564, 0.0192, 0.7419], ["Al", 0.0717, 0.9674, 0.7156], ["O", 0.0039, 0.8441, 0.7], ["O", 0.7575, 0.3061, 0.6435], ["O", 0.9729, 0.3524, 0.7777], ["O", 0.6497, 0.0468, 0.9152], ["Al", 0.6431, 0.2182, 0.7423], ["O", 0.4389, 0.3272, 0.5303], ["O", 0.9639, 0.3036, 0.624], ["Al", 0.1902, 0.5966, 0.7351], ["Al", 0.8863, 0.3362, 0.523], ["Al", 0.9751, 0.1027, 0.9133], ["Al", 0.1633, 0.2177, 0.8563], ["Al", 0.5086, 0.6316, 0.5386], ["Al", 0.7743, 0.0109, 0.8924], ["Al", 0.8562, 0.8787, 0.9449], ["O", 0.4341, 0.9467, 0.7427], ["Al", 0.4192, 0.8397, 0.8477], ["O", 0.7072, 0.5023, 0.885], ["Al", 0.0132, 0.3199, 0.9166], ["O", 0.2472, 0.9044, 0.5474], ["O", 0.8885, 0.6805, 0.8576], ["O", 0.2916, 0.8369, 0.8254], ["O", 0.8357, 0.6337, 0.506], ["Al", 0.261, 0.2148, 0.6965], ["O", 0.6424, 0.0196, 0.4902], ["Al", 0.7248, 0.9006, 0.8132]]}, "definitions": "The barrier for holes is the channel's valence edge less the insulator's, and that for electrons is the insulator's conduction edge less the channel's. By our own rule, the glass's valence edge passes over one filled level for every 20 anions, which in oxides usually puts it 0.2 to 0.7 eV under the highest, and with nitrogen can put it further. Its conduction edge passes over up to as many empty levels that are spread over fewer than ten atoms.", "run_times": ["r²SCAN and HSE06 on the channel's crystal in our DFT code (8 atoms): 64 s on 16 vCPUs (AMD EPYC).", "melt, quench and vibrations of the glass with PET-MAD, 6 runs (120 atoms): 1,122 to 2,583 s each on 4 vCPUs (AMD EPYC, Intel Xeon).", "r²SCAN relaxation of the glass in our DFT code, 6 runs (120 atoms): 113 to 193 s each on 16 vCPUs (AMD EPYC, Intel Xeon).", "levels of the glass in our DFT code, once with HSE06 and twice with dielectric-dependent PBE0, 6 runs (120 atoms): 149 to 321 s each on 16 vCPUs (AMD EPYC, Intel Xeon).", "melt and quench of the insulator on the channel with PET-MAD, 10 runs (279 atoms): 726 to 1,341 s each on 16 vCPUs (AMD EPYC, Intel Xeon).", "r²SCAN relaxation of the stack in our DFT code, 10 runs (279 atoms): 305 to 734 s each on 16 vCPUs (AMD EPYC, Intel Xeon)."]}